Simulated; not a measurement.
{"formula": "YCrO4", "space_group": "I4_122", "property": "effective masses", "method": {"name": "r²SCAN+U without spin–orbit coupling or phonons, as the bare bands' conductivity masses, averaged over each edge's carriers at 300 K", "program": "The DFT code and BoltzTraP2 26.3.1"}, "notes": ["A carrier's mass is the harmonic mean over directions.", "The distance to the next band is the least at one k-point, among the states within 0.1 eV of the edge.", "A density-of-states mass is that of one band with both spins which would hold as many carriers.", "The moments are held in their order, which a real crystal may have lost at 300 K. Another order, even of nearly the same energy, can halve or double a heavy mass.", "These masses can depend strongly on the U, and with the same U two codes differed by a quarter in one of our tests. Real carriers in such a crystal may hop as small polarons, which are left out.", "Coordinates of k are in the reciprocal axes of the conventional cell.", "The remaining notes are on the crystal's structure and ground state.", "r²SCAN+U can choose the wrong magnetic order, or give one to a crystal that really has none.", "With a U, an order of the d orbitals can distort a crystal far more than it really does."], "caution": "Some of these results are doubtful; see the notes after them.", "values": {"electron_mass_mₑ": 4.2, "electron_masses_by_direction_mₑ": {"in the ab plane": 7.0, "along c": 2.3}, "electron_density_of_states_mass_mₑ": 5.9, "effective_density_of_conduction_states_at_300_K_per_cm3": 3.6e+20, "conduction_bottom_at": "near k = (0.22, 0.15, 0)", "distance_to_the_next_conduction_band_of_its_spin_eV": 0.26, "distance_to_the_conduction_bottom_of_the_other_spin_eV": 0.65, "hole_mass_mₑ": 5.7, "hole_masses_by_direction_mₑ": {"in the ab plane": 11, "along c": 2.9}, "hole_density_of_states_mass_mₑ": 8.5, "effective_density_of_valence_states_at_300_K_per_cm3": 6.2e+20, "valence_top_at": "near k = (0.5, 0.5, 0.44)", "distance_to_the_next_valence_band_of_its_spin_eV": 0.0, "distance_to_the_valence_top_of_the_other_spin_eV": 2.08}, "structure": {"cell": {"a": 7.114, "c": 6.245}, "sites": [["Y", "4a", 0, 0, 0], ["Cr", "4b", 0, 0, 0.5], ["O", "16g", 0.0049, 0.6828, 0.9237]], "relaxed_in": "r²SCAN+U (U = 1 eV on Cr)", "starting_structure": "a measured one from the Crystallography Open Database"}, "ground_state": {"method": "r²SCAN+U", "program": "dft", "energy_above_hull_meV_per_atom": 0, "magnetic_order": "ferromagnetic"}, "notes_on_the_results": {"notes": ["HSE06 puts the conduction bottom at Γ, so the electrons' masses may differ from these.", "The gap of these bands, 0.39 eV, is well under HSE06's, 1.98, but HSE06 can overstate the gaps of such compounds, so either may be the nearer.", "The real crystal may be a metal, without these band edges.", "The remaining notes are on the crystal's structure and ground state.", "The crystal's structure is within 0.1 Å of space group I4_1/amd.", "The crystal's relaxation began in space group I4_1/amd with 12 atoms in the primitive cell, and didn't keep that symmetry.", "In our tests on oxides of tetravalent or pentavalent Cr, so narrow a gap in r²SCAN with a U was typically a quarter of HSE06's. So it may be several times too narrow, though the only one that we could set against measurement was too wide."], "on_the_method": {"known_error": "We have no test on magnets or on bands as narrow as its electrons' and holes', whose masses depend strongly on the functional and the U, and whose real carriers often hop as small polarons."}}, "run_times": {"this_property": ["r²SCAN+U single point with band energies, 5 runs (12 atoms, 256 k-points, spin-polarised): from 15 s (bands at 40 k-points) to 32 s (bands at 320 k-points) on 16 vCPUs (AMD EPYC), summing to 2.0 min.", "r²SCAN+U single point with band energies (12 atoms, 256 k-points, bands at 2 k-points, spin-polarised): 34 s on 4 vCPUs (AMD EPYC).", "BoltzTraP2, band interpolation and Boltzmann transport (12 atoms, 4 bands, 339 irreducible k-points): 6 s on 4 vCPUs (AMD EPYC).", "Together these used 34 vCPU-minutes."]}}